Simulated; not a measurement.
{"material": "amorphous Sb₂₁Ag₁₅Te₅₆Se₈", "nominal_atomic_percent": {"Ag": 15.0, "Sb": 21.0, "Se": 8.0, "Te": 56.0}, "how_its_cells_were_made": "The learned potential PET-MAD-S 1.6 cooled 6 melts of about 100 atoms (starting temperature 1000 to 1100 K) at 7.9 to 9 K/ps, under 1 GPa and with its pressure corrected to DFT's, to 45% of their starting temperature, and then to 300 K in a few ps. VASP, in r²SCAN+rVV10 without spin, then relaxed each glass's atoms and volume at 0 K. The melts were cooled under a load, which was chosen to bring six trial glasses near their measured densities. So fast a quench leaves more disorder than a real glass has, and the composition may really crystallise or unmix.", "cells": 6, "density": {"method": "The volume that VASP's r²SCAN+rVV10 gave after the learned potential's quench.", "known_error": "It was about 4% under the measured density in 32 chalcogenide glasses and films.", "g_per_cm3": 6.28}, "thermal_conductivity": {"method": "Calculated by the harmonic theory of Allen and Feldman, in r²SCAN+rVV10 without spin, by our plane-wave PAW DFT code. That relaxed each cell's atoms again at its volume, to 0.003 eV/Å, and found its force constants by perturbation theory, at 420 eV and Γ. They were interpolated to 4×4×4 wavevectors. The long-ranged forces of the Born charges are left out in every cell, where the filled and empty levels at that k-point, which may be a defect's, lie within 0.5 eV, and the levels there are smeared by 0.05 eV. A mode's diffusivity sums its couplings to the others by the heat flux, and we gave that sum's delta function a Gaussian's standard deviation of 0.27 to 0.28 meV, which is four spacings of the lower half of the modes. The modes have Bose–Einstein statistics, and the structure is frozen at every temperature. Anharmonicity, the long free paths of sound waves, any electrons' heat and a film's interfaces are left out.", "known_error": "It usually reads low, and it failed its check on changes. For about 35 chalcogenide glasses and films at room temperature, it gave a median of about 0.75 of the measured value, and 0.6 to 1.15 for eight in ten. Most bulk selenides read about 0.7, as did Ge₂Sb₂Te₅, the best-measured film, while one laboratory's films and two Te-rich glasses mostly read high. It followed the changes among bulk Ge–Ga–Se glasses, but among like tellurides it did worse than assuming none. Other temperatures are unchecked, and many such glasses soften or crystallise below 600 K.", "numerical_tests": "In tests on about ten chalcogenide cells, another k-point moved the value at 300 K by up to 4%, and the recommended 500 eV by about 1% at most. Leaving out the Born charges' forces lowered it by 2 to 6%. VASP's force constants, with our own sum, gave 7% more in one cell. Twice the atoms moved GeSe₂'s by −1 ± 3%.", "cautions": ["Some of these results are doubtful; see the notes after them."], "at_300_k_w_per_m_k": 0.174, "its_standard_error_over_the_cells": 0.003, "by_cell_at_300_k_w_per_m_k": {"1": 0.171, "2": 0.169, "3": 0.168, "4": 0.18, "5": 0.169, "6": 0.186}, "thermal_diffusivity_at_300_k_mm2_per_s": 0.135, "by_temperature_w_per_m_k": {"100 K": 0.163, "150 K": 0.17, "200 K": 0.172, "250 K": 0.173, "300 K": 0.174, "400 K": 0.175, "500 K": 0.175, "600 K": 0.175}, "notes_on_the_results": {"cautions": ["In cells 2, 5 and 6, some interpolated modes away from Γ are imaginary, and are left out.", "In cells 4 and 6, halving or doubling the Gaussian changes the value at 300 K by 11 to 20%.", "In cells 4 and 6, halving or doubling the Gaussian changes the value at 100 K by 11 to 22%.", "Cell 6: It had an imaginary mode of 2.6 cm⁻¹ at Γ, and was pushed along that and relaxed again."]}}, "minimum_thermal_conductivity": {"method": "Cahill and Pohl's formula, for comparison, with the speeds of sound from Voigt's averages of VASP's r²SCAN+rVV10 elastic constants. For those a learned potential proposed how the ions follow a strain.", "known_error": "It reads high. For about 35 chalcogenides, the value at 300 K was a median 1.3 times the measured one, and 1.1 to 2.1 for eight in ten. Such cells' Young's moduli average about 14% under the measured ones, so the speeds are probably a little low.", "longitudinal_and_transverse_speeds_km_per_s": [2.46, 1.25], "at_300_k_w_per_m_k": 0.27, "at_high_temperature_w_per_m_k": 0.28}, "thermodynamics": {"method": "Our harmonic sums over the same r²SCAN+rVV10 modes of our DFT code, at constant volume.", "known_error": "They weren't checked against measurements. They leave out anharmonicity, expansion, the glass transition and the configurational entropy.", "heat_capacity_j_per_g_k": {"100 K": 0.177, "150 K": 0.193, "200 K": 0.2, "250 K": 0.203, "300 K": 0.204, "400 K": 0.206, "500 K": 0.207, "600 K": 0.208}, "vibrational_entropy_at_300_k_j_per_k_and_mole_of_atoms": 50.5, "zero_point_energy_mev_per_atom": 16.8}, "vibrations": {"method": "Our sums over the same harmonic r²SCAN+rVV10 modes and Allen–Feldman diffusivities of our DFT code, with the cells pooled. A participation ratio is 1 where all atoms share a mode's energy equally.", "known_error": "They weren't checked against measurements. In four cells of various glasses, VASP's wavenumbers agreed within about 5 cm⁻¹ (root mean square). So small a cell describes the lowest band poorly, and overstates a localised mode's participation ratio.", "columns": ["per cent of the modes", "their mean diffusivity in mm²/s", "per cent of the conductivity at 300 K", "their mean participation ratio at Γ"], "by_wavenumber_per_cm": {"0 to 20": [3.5, 0.537, 14.1, 0.35], "20 to 40": [13.7, 0.255, 26.2, 0.49], "40 to 60": [16.5, 0.192, 23.7, 0.51], "60 to 80": [14.2, 0.141, 15.0, 0.45], "80 to 100": [11.2, 0.09, 7.5, 0.34], "100 to 120": [10.4, 0.066, 5.1, 0.28], "120 to 140": [10.4, 0.056, 4.3, 0.27], "140 to 160": [10.9, 0.042, 3.3, 0.23], "160 to 180": [6.4, 0.019, 0.9, 0.11], "180 to 200": [1.6, 0.002, 0.0, 0.03], "200 to 220": [1.2, 0.002, 0.0, 0.03], "220 to 240": [0.1, 0.0, 0.0, 0.02]}}, "run_times": ["r²SCAN+rVV10 relaxation, perturbation theory and Allen–Feldman sums in our DFT code, 6 runs (100 atoms): 4,297 to 8,337 s each on 16 vCPUs (AMD EPYC)."]}